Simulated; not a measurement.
{"title": "Diffusion of O through NiAl, as an interstitial", "series": ["Light impurities in NiAl, between the sites", "O in intermetallic compounds, between the sites"], "method": "Plane-wave PAW DFT in VASP 6.6.1, in a neutral periodic cell of the ideal crystal, of fixed size, with no spin–orbit coupling. The supercells have no spin, though PBEsol tested the guest's main structures for a moment. The learned potentials PET-MAD-S 1.6 and PET-OMAD-S 1.0 proposed structures and shaped the optimiser's steps, and give none of the values. r²SCAN relaxed them with quicker settings: a coarse 2×2×2 k-mesh, a smearing of 0.2 eV, a cutoff of 400 eV, and softer PAW datasets, some with fewer semicore shells. Those also gave the guest's force constants, by central differences with the host held still. Its final energies are single points at 500 eV, with the recommended or harder datasets, on a 5×5×5 mesh in the coarse mesh's density (Harris's energy), extrapolated from a smearing of 0.1 eV to none. For those each structure was given any symmetry that it had within 0.1 Å, and stretched to those datasets' lattice, which was relaxed at 800 eV. r²SCAN+rVV10, PBEsol and RPBE gave single points at those structures on the coarse mesh, stretched to each one's own lattice (for r²SCAN+rVV10 only to first order, by the pressure), and take r²SCAN's correction for the mesh and its force constants. Each relaxed its own gases and elements.", "search": "Between them the potentials found 6 forms and tried 62 paths. r²SCAN's runs on those that could matter numbered 9 for single points, 3 for relaxations and 5 for searches for saddles. Each new saddle that converged was followed down to its ends. Twenty random cases were searched again, harder and from another seed but with the same potentials. They gave no path that was over 0.02 eV (1%) lower. The guest may push out a host atom that stays near, but the crystal has no other defect. In a real film, grain boundaries are often much faster than the lattice.", "definitions": "A migration barrier is the highest saddle of the lowest path found on which the guest can travel without end in those directions, over its lowest form. Directions are on the conventional cell's three axes. The diffusivity is a lone interstitial's, from harmonic transition-state theory for each hop found, summed over the crystal's network of them. It counts only the guest's own vibrations, and leaves out the host's, tunnelling, recrossing, expansion, melting and changes of phase. The theory fails where a barrier is under a few kT, and an error of 0.1 eV is 0.75 decades at 400 °C. The activation energy and D₀ are those of the tangent to ln D against 1/kT. The permeability is the interstitials' steady flux times a film's thickness, with 1 bar of each named gas on one side and no guest on the other. It assumes a dilute solution, surfaces in equilibrium with the gases, and that no compound of the guest forms, so under a reactive gas it's only a coefficient, to be scaled down to the guest's real activity. A relaxation volume is the defect's swelling of the crystal at a fixed shape: the rise in the cell's pressure times its volume, over the bulk modulus for an even scaling of the perfect crystal. A free crystal's can differ much where the crystal is anisotropic or its atoms shift under pressure, and a small one even in sign. The strain energy is roughly what the even swelling would release, and hasn't been taken off.", "known_errors": "The main method was set against measurements of B, C, N or O in compounds: 1 of its activation energies was off by 8% (0.17 eV too high). That had too few cases for a verdict. Any other quantity here is unchecked. In tests, a still finer mesh moved barriers by up to 0.04 eV (3%) in eight cases, harder datasets at 600 eV by up to 0.01 eV (1%) in six, and a self-consistent density by as much in five. The fine mesh's own correction can be 0.2 eV (about 10%), so the path that the coarse one chose may not be quite the lowest. The cell's size wasn't tested. Relaxation volumes come from the coarse mesh, and were up to 12% off for five interstitials, and probably about 20% for copper's vacancy, though one doubtful test gave 50%. A hop that seemed to lie well under the highest had only one single point, which can miss its top.", "doubts": ["Some of these results are doubtful; see the notes after them."], "host": {"name": "NiAl", "structure": "CsCl type", "space_group": "Pm-3m (221)", "r²SCAN lattice constants, Å": [2.862, 2.862, 2.862], "r²SCAN bulk modulus, under a uniform stretch with no relaxation, GPa": 180, "supercell": "108 sites, about 12 Å or more from their images", "formation energy, eV per atom": {"r²SCAN": -0.69, "r²SCAN+rVV10": -0.69, "PBEsol": -0.68, "RPBE": -0.64}, "r²SCAN mean Bader charges, e": {"Ni": -1.88, "Al": 1.88}}, "traps": "In r²SCAN, the Al vacancy binds this guest by 1.55 eV. That vacancy isn't a plain one: when alone a host atom takes another element's site, and with the guest a host atom takes another element's site. In r²SCAN, the Ni vacancy binds this guest by 1.52 eV. With vacancies in equilibrium, r²SCAN has at most about 10^-3 of the guests as interstitials at 400 °C. So a measured diffusivity would be that much lower, unless the guest moves faster with vacancies, which wasn't calculated. Such traps lower the effective diffusivity, but not the steady permeation by interstitials.", "values": {"migration barrier in all three dimensions, eV": {"static": {"r²SCAN": 0.06, "r²SCAN+rVV10": 0.05, "PBEsol": 0.12, "RPBE": 0.12}, "with zero-point energies": {"r²SCAN": 0.04, "r²SCAN+rVV10": 0.03, "PBEsol": 0.09, "RPBE": 0.09}}, "agreement": "r²SCAN, r²SCAN+rVV10, PBEsol and RPBE put the lowest static barrier from 0.05 to 0.12 eV, a spread of 117% of r²SCAN's value.", "diffusivity": {"log₁₀ D, with D in m²/s": {"100 °C": {"r²SCAN": -8.5, "r²SCAN+rVV10": -8.4, "PBEsol": -9.0, "RPBE": -8.8}, "400 °C": {"r²SCAN": -8.4, "r²SCAN+rVV10": -8.3, "PBEsol": -8.5, "RPBE": -8.5}, "800 °C": {"r²SCAN": -8.3, "r²SCAN+rVV10": -8.3, "PBEsol": -8.3, "RPBE": -8.4}}, "activation energy at 400 °C, eV": {"r²SCAN": 0.02, "r²SCAN+rVV10": 0.01, "PBEsol": 0.06, "RPBE": 0.05}, "log₁₀ D₀ at 400 °C, with D₀ in m²/s": {"r²SCAN": -8.2, "r²SCAN+rVV10": -8.2, "PBEsol": -8.0, "RPBE": -8.1}}, "log₁₀ of the permeability, in atoms m⁻¹ s⁻¹": {"under O₂": {"100 °C": {"r²SCAN": 24.1, "r²SCAN+rVV10": 25.3, "PBEsol": 24.4, "RPBE": 19.4}, "400 °C": {"r²SCAN": 21.2, "r²SCAN+rVV10": 21.9, "PBEsol": 21.4, "RPBE": 18.6}, "800 °C": {"r²SCAN": 19.9, "r²SCAN+rVV10": 20.3, "PBEsol": 20.0, "RPBE": 18.3}}, "under H₂O and H₂": {"100 °C": {"r²SCAN": -4.1, "r²SCAN+rVV10": -3.0, "PBEsol": -6.0, "RPBE": -7.4}, "400 °C": {"r²SCAN": 6.7, "r²SCAN+rVV10": 7.3, "PBEsol": 5.7, "RPBE": 4.9}, "800 °C": {"r²SCAN": 11.9, "r²SCAN+rVV10": 12.3, "PBEsol": 11.3, "RPBE": 10.8}}}}, "the lowest form, in r²SCAN": {"note": "This is the lowest form only without vibrations. With zero-point energies one whose nearest atoms are 2 Al and 4 Ni lies 0.01 eV under it, and the values with vibrations count that one.", "form": "The guest lies 1.6 Å from the nearest site, which is one of Ni.", "guest's nearest atoms' distances, Å": {"Al": [1.77, 1.77], "Ni": [1.92, 1.92]}, "guest's Bader charge, e": -1.54, "guest's Bader volume, Å³": 9.8, "quanta of the guest's vibrations, meV": [45, 62, 82], "relaxation volume, Å³": 11.2, "strain energy of the fixed cell, eV": 0.06, "atoms around the guest (x y z from it, Å)": "Al 0.00 1.58 0.80; Al 0.00 -1.58 0.80; Ni 1.72 0.00 -0.85; Ni -1.72 0.00 -0.85; Al 0.00 1.46 -2.18; Al 0.00 -1.46 -2.18; Ni -1.51 0.00 2.29; Ni 1.51 0.00 2.29; Ni -1.42 -2.87 -0.72; Ni 1.42 2.87 -0.72; Ni -1.42 2.87 -0.72; Ni 1.42 -2.87 -0.72; Al -2.89 -1.43 0.73; Al 2.89 1.43 0.73; Al 2.89 -1.43 0.73; Al -2.89 1.43 0.73"}, "the highest saddle for travel in all three dimensions, in r²SCAN": {"on a hop in which": "the guest moves 1.0 Å", "form": "The guest lies 1.47 Å from the nearest site, which is one of Ni.", "guest's nearest atoms' distances, Å": {"Al": [1.82, 1.92, 2.08], "Ni": [1.89, 1.89]}, "guest's Bader charge, e": -1.62, "guest's Bader volume, Å³": 9.9, "quanta of the guest's vibrations across the path, meV": [56, 74], "relaxation volume, Å³": 9.9, "strain energy of the fixed cell, eV": 0.04, "atoms around the guest (x y z from it, Å)": "Al 1.22 0.00 1.35; Ni -0.41 -1.83 -0.23; Ni -0.41 1.83 -0.23; Al 1.12 0.00 -1.56; Al -1.68 0.00 1.23; Al -1.79 0.00 -1.65; Ni 2.64 1.45 -0.16; Ni 2.64 -1.45 -0.16; Ni -0.30 1.43 2.74; Ni -0.30 -1.43 2.74; Ni -0.31 1.42 -3.01; Ni -0.31 -1.42 -3.01; Al 1.14 -2.90 1.28; Al 1.14 2.90 1.28; Ni -3.15 1.41 -0.17; Ni -3.15 -1.41 -0.17"}, "path": {"about": "These hops can be repeated without end, with any steps between forms that differ by under 0.35 Å, which are taken to have no barrier and aren't listed. Energies here are r²SCAN's with the quicker settings, which can be 0.1 eV or more off, over form A, which is the lowest. A form with no energy wasn't fully relaxed in DFT, and its shape may be a learned potential's.", "forms": {"A": {"energy, eV": 0.0, "form": "The guest lies 1.6 Å from the nearest site, which is one of Ni.", "guest's nearest atoms' distances, Å": {"Al": [1.77, 1.77], "Ni": [1.92, 1.92]}}}, "hops": [{"from": "A", "to": "A", "in which": "the guest moves 1.0 Å", "top, eV": 0.07}, {"from": "A", "to": "A", "in which": "the guest moves 1.02 Å", "top, eV": 0.07}]}, "notes_on_the_results": {"doubts": ["With zero-point energies the barrier is under 2 kT at 400 °C, so the diffusivities are only rough."]}, "run_times": ["a perfect crystal, relaxed in r²SCAN in VASP, 4 runs (1 to 2 atoms): 49 to 99 s each on 32 vCPUs (AMD EPYC).", "a perfect crystal, relaxed in PBEsol in VASP, 3 runs (1 to 2 atoms): 27 to 43 s each on 32 vCPUs (AMD EPYC, Intel Xeon).", "a perfect crystal, relaxed in RPBE in VASP, 3 runs (1 to 2 atoms): 27 to 74 s each on 32 vCPUs (AMD EPYC, Intel Xeon).", "a perfect crystal, relaxed in r²SCAN+rVV10 in VASP, 3 runs (1 to 2 atoms): 52 to 110 s each on 32 vCPUs (AMD EPYC, Intel Xeon).", "a reference gas, relaxed in r²SCAN in VASP, with its vibrations, 3 runs (2 to 3 atoms): 197 to 478 s each on 16 vCPUs (AMD EPYC).", "a reference gas, relaxed in PBEsol in VASP, with its vibrations, 3 runs (2 to 3 atoms): 195 to 297 s each on 16 vCPUs (AMD EPYC, Intel Xeon).", "a reference gas, relaxed in RPBE in VASP, with its vibrations, 3 runs (2 to 3 atoms): 90 to 297 s each on 16 vCPUs (AMD EPYC, Intel Xeon).", "a reference gas, relaxed in r²SCAN+rVV10 in VASP, with its vibrations, 3 runs (2 to 3 atoms): 550 to 1,077 s each on 16 vCPUs (AMD EPYC).", "single points in r²SCAN and r²SCAN+rVV10 in VASP, with Bader charges by critic2, and r²SCAN's levels on the fine mesh, 6 runs (108 to 109 atoms): 1,374 to 4,428 s each on 32 vCPUs (AMD EPYC, Intel Xeon).", "a PBEsol single point in VASP, on the coarse mesh, 6 runs (108 to 109 atoms): 524 to 786 s each on 16 vCPUs (AMD EPYC, Intel Xeon).", "a RPBE single point in VASP, on the coarse mesh, 6 runs (108 to 109 atoms): 620 to 1,001 s each on 16 vCPUs (AMD EPYC, Intel Xeon).", "a search for forms and paths with the learned potential PET-MAD-S 1.6, which only proposes structures (109 atoms): 491 s on 8 vCPUs (AMD EPYC).", "a search for forms and paths with the learned potential PET-OMAD-S 1.0, which only proposes structures (109 atoms): 1,194 s on 8 vCPUs (AMD EPYC).", "the choice of the next runs, with any further paths from the learned potential PET-MAD-S 1.6, 8 runs: 1 to 33 s each on 4 vCPUs (AMD EPYC, Intel Xeon).", "a r²SCAN single point in VASP, to screen a proposed structure, 9 runs (109 atoms): 458 to 1,859 s each on 16 vCPUs (AMD EPYC, Intel Xeon).", "a r²SCAN relaxation in VASP, with the guest's force constants, 3 runs (109 atoms): 1,365 to 3,013 s each on 32 vCPUs (AMD EPYC).", "a r²SCAN search for a saddle in VASP, with the guest's force constants and a descent to its ends, 4 runs (109 atoms): 1,729 to 5,479 s each on 32 vCPUs (AMD EPYC, Intel Xeon).", "a r²SCAN search for a saddle in VASP, from an elastic band, with the guest's force constants and a descent to its ends (109 atoms): 5,671 s on 32 vCPUs (AMD EPYC).", "PBEsol single points in VASP, with and without spin, 2 runs (109 atoms): 1,248 to 1,722 s each on 16 vCPUs (AMD EPYC)."]}